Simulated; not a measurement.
{"formula": "Cu2U3S7", "space_group": "P6_3", "property": "effective masses", "method": {"name": "r²SCAN without spin–orbit coupling or phonons, as the bare bands' conductivity masses, averaged over each edge's carriers at 300 K", "program": "The DFT code and BoltzTraP2 26.3.1"}, "notes": ["A carrier's mass is the harmonic mean over directions.", "The distance to the next band is the least at one k-point, among the states within 0.1 eV of the edge.", "A density-of-states mass is that of one band with both spins which would hold as many carriers.", "The moments are held in their order, which a real crystal may have lost at 300 K. Another order, even of nearly the same energy, can halve or double a heavy mass.", "In reality an actinide's 5f bands are much changed by spin–orbit coupling and by correlation, which are left out, so the figures for any edge that is made of them are only a rough guide.", "Coordinates of k are in the reciprocal axes of the conventional cell.", "The remaining notes are on the crystal's structure and ground state.", "A partly filled 5f shell has several states in r²SCAN, and a calculation can end in one that is up to 0.1 eV per atom above the lowest, with another gap and another ranking of the magnetic orders.", "The ground state's moments on uranium are the spins alone, without the orbital moments that spin–orbit coupling brings. The real moments on uranium, and their order, may be quite different, or they may vanish.", "r²SCAN puts the filled 5f levels of uranium too high and the empty ones too low, so the real gap may be much wider than r²SCAN's.", "r²SCAN can choose the wrong magnetic order, or give one to a crystal that really has none."], "caution": "Some of these results are doubtful; see the notes after them.", "values": {"electron_mass_mₑ": 6.4, "electron_masses_by_direction_mₑ": {"in the ab plane": 8.0, "along c": 4.5}, "electron_density_of_states_mass_mₑ": 6.0, "effective_density_of_conduction_states_at_300_K_per_cm3": 3.7e+20, "conduction_bottom_at": "near k = (0.17, 0.17, 0)", "distance_to_the_next_conduction_band_of_its_spin_eV": 0.0, "distance_to_the_conduction_bottom_of_the_other_spin_eV": 0.68, "hole_mass_mₑ": 2.6, "hole_masses_by_direction_mₑ": {"in the ab plane": 2.7, "along c": 2.4}, "hole_density_of_states_mass_mₑ": 2.3, "effective_density_of_valence_states_at_300_K_per_cm3": 8.8e+19, "valence_top_at": "near k = (0.09, 0, 0)", "distance_to_the_next_valence_band_of_its_spin_eV": 0.0, "distance_to_the_valence_top_of_the_other_spin_eV": 0.21}, "structure": {"cell": {"a": 9.772, "c": 5.745}, "sites": [["Cu", "2a", 0, 0, 0], ["Cu", "2b", "1/3", "2/3", 0.1509], ["U", "6c", 0.1506, 0.3803, 0.5374], ["S", "2b", "1/3", "2/3", 0.7573], ["S", "6c", 0.0852, 0.5695, 0.2888], ["S", "6c", 0.1067, 0.258, 0.0164]], "relaxed_in": "r²SCAN", "starting_structure": "a calculated one from the Materials Project"}, "ground_state": {"method": "r²SCAN", "program": "dft", "energy_above_hull_meV_per_atom": 0, "magnetic_order": "ferromagnetic"}, "notes_on_the_results": {"notes": ["HSE06 puts the conduction bottom at K, so the electrons' masses may differ from these.", "HSE06 puts the valence top at Γ, so the holes' masses may differ from these.", "The gap of these bands, 0.43 eV, is well under HSE06's, 1.28, so their edges may be other states than the real ones, or have other shapes."], "on_the_method": {"known_error": "We have no test on magnets or on bands as narrow as its electrons', whose masses depend strongly on the functional, and whose real carriers often hop as small polarons."}}, "run_times": {"this_property": ["r²SCAN single point with band energies, 9 runs (24 atoms, 128 k-points, spin-polarised): from 33 s (bands at 6 k-points) to 2.9 min (bands at 160 k-points) on 16 vCPUs (AMD EPYC), summing to 16 min.", "BoltzTraP2, band interpolation and Boltzmann transport (24 atoms, 27 bands, 174 irreducible k-points): 18 s on 4 vCPUs (AMD EPYC).", "Together these used 4.4 vCPU-hours."]}}